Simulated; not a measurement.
{"formula": "Hf3FeB7", "space_group": "Cmcm", "property": "relaxed structure and formation energy", "method": {"name": "r²SCAN", "program": "dft", "known_error": "On magnetic metals in our tests, it missed measured formation enthalpies by 0.08 eV per atom and volumes by 2% on average. Its competing phases and elements may have used any of our builds. Put on one zero, their energies agreed within 0.13 meV per atom in nine of ten, but about one magnetic run in fifty ended in another state."}, "notes": ["A learned potential took the relaxation's first steps, and DFT finished it. No distortion of lower symmetry was looked for, except any that an order of spins or orbitals brings, so the crystal may be unstable against one.", "The values with spin–orbit coupling rest on a further run, with no atom moved and the spins started along c. All the others leave it out.", "The hull is built from a list of measured and predicted phases of these elements, in the same method. Most of those were relaxed by a learned potential and then loosely by DFT, which in a few left the potential's cell as it was.", "In our tests the cohesive energies of 22 transition metals missed by 0.4 eV per atom on average, and a compound carries its elements' errors in proportion.", "The states at the Fermi level are averaged over about 0.1 eV.", "A label such as Hf1 counts that element's sites, in the structure's order.", "The formation energy is relative to hcp Hf, ferromagnetic bcc Fe and α-rhombohedral B.", "Our list of phases has no other structure of this formula, so none was compared.", "r²SCAN puts the magnetic metals Cr, Fe and Co too low in energy beside many of their compounds, so one that has been made can seem unstable, most of all where that element is among its competing phases. In our tests, the formation energies of CoSb, Co₂P, Zr₂Co, HfCo₂, FeGe, FeSi and Cr₃Si lay about 0.1 to 0.2 eV per atom above measured ones, but those of Pt's alloys with Cr or Fe (CrPt₃, FePt, FePt₃ and Fe₃Pt) lay about as far below.", "r²SCAN can give a metal moments that are too large, or that the real one lacks, and can choose the wrong order."], "structure": {"cell": {"a": 3.247, "b": 14.677, "c": 8.915}, "sites": [["Hf", "4c", 0, 0.2471, 0.25], ["Hf", "8f", 0, 0.1062, 0.5549], ["Fe", "4c", 0, 0.0488, 0.25], ["B", "4c", 0, 0.4419, 0.25], ["B", "8f", 0, 0.2735, 0.5331], ["B", "8f", 0, 0.3686, 0.6519], ["B", "8f", 0, 0.4835, 0.5938]], "relaxed_in": "r²SCAN", "before_relaxation": {"source": "a calculated one from the Alexandria database", "space_group": "Cmcm", "cell": {"a": 3.242, "b": 14.729, "c": 8.949}, "sites": [["Hf", "4c", 0, 0.247, 0.25], ["Hf", "8f", 0, 0.1066, 0.5546], ["Fe", "4c", 0, 0.0495, 0.25], ["B", "4c", 0, 0.4426, 0.25], ["B", "8f", 0, 0.2732, 0.5333], ["B", "8f", 0, 0.3685, 0.652], ["B", "8f", 0, 0.4833, 0.5945]]}}, "values": {"formation_energy_eV_per_atom": -0.841, "energy_above_hull_meV_per_atom": 83, "cohesive_energy_eV_per_atom": 6.94, "band_gap_eV": 0.0, "states_at_fermi_level_per_eV_per_atom": 0.27, "unenhanced_sommerfeld_coefficient_mJ_per_K2_per_mol_of_atoms": 0.64, "density_g_per_cm3": 10.43, "volume_Å3_per_atom": 9.66, "magnetic_order": "antiferromagnetic", "kind_of_order_is_decided_in_this_method": true, "net_moment_μB_per_formula_unit": 0.0, "formation_energy_with_spin_orbit_eV_per_atom": -0.84, "band_gap_with_spin_orbit_eV": 0.0, "states_at_fermi_level_with_spin_orbit_per_eV_per_atom": 0.27, "dimensions_of_bonding": 3, "is_polar": false, "nearest_neighbours_Å": {"B–B": 1.74, "Fe–B": 2.19, "Hf–B": 2.45}, "neighbours": {"Hf1": "11 B at 2.51 to 2.86 Å, 1 Fe at 2.91 Å and 8 Hf (4 at 3.21, 2 at 3.25 and 2 at 3.42 Å)", "Hf2": "11 B at 2.45 to 2.52 Å, 2 Fe at 2.85 and 2.86 Å and 7 Hf at 3.21 to 3.48 Å", "Fe": "10 B (4 at 2.19, 4 at 2.21 and 2 at 2.26 Å) and 5 Hf (2 at 2.85, 2 at 2.86 and 1 at 2.91 Å)", "B1": "2 B at 1.77 Å (104° apart), 2 Fe at 2.26 Å and 5 Hf (4 at 2.48 and 1 at 2.86 Å)", "B2": "3 B (1 at 1.75 and 2 at 1.86 Å) and 6 Hf at 2.46 to 2.55 Å", "B3 and B4": "3 B at 1.74 to 1.77 Å, 2 Fe at 2.19 to 2.21 Å and 4 Hf at 2.45 to 2.51 Å"}, "shortest_distances_of_other_pairs_Å": {"Fe–Fe": 3.25}, "lowest_mixture_of_other_formulas": [{"formula": "HfB2", "space_group": "P6/mmm", "share_of_atoms": 0.818, "formation_energy_eV_per_atom": -1.07, "structure_is_from": "the Materials Project"}, {"formula": "FeB", "space_group": "Cmcm", "share_of_atoms": 0.182, "formation_energy_eV_per_atom": -0.265, "structure_is_from": "the Materials Project"}], "energy_above_that_mixture_meV_per_atom": 83}, "run_times": {"relaxation_and_ground_state": ["The learned potential PET-OMat, first guess at the structure, which DFT may not use (22 atoms): 11 s on 4 vCPUs (Intel Xeon).", "r²SCAN single point, 2 runs (22 atoms): 28 s (192 k-points, light settings) and 52 s (81 k-points, spin-polarised) on 4 vCPUs (Intel Xeon).", "r²SCAN single point, 24 runs (spin-polarised): from 19 s (22 atoms, 192 k-points, light settings) to 11 min (88 atoms, 48 k-points, light settings) on 16 vCPUs, summing to 44 min.", "r²SCAN relaxation, 9 runs: from 11 s (22 atoms, 240 k-points, 5 steps) to 5.5 min (44 atoms, 108 k-points, spin-polarised, 8 steps) on 16 vCPUs, summing to 20 min.", "r²SCAN single point, 2 runs (spin-polarised, light settings): 3.4 min (22 atoms, 192 k-points) and 5.9 min (44 atoms, 80 k-points) on 16 vCPUs (Intel Xeon).", "r²SCAN single point with band energies (44 atoms, 224 k-points, bands at 148 k-points, spin-polarised): 4.6 min on 16 vCPUs (Intel Xeon).", "r²SCAN single point with density of states (44 atoms, 40 k-points, 320-point k-mesh for the density of states, spin-polarised): 3.0 min on 16 vCPUs (Intel Xeon).", "r²SCAN+SOC single point with density of states (44 atoms, 40 k-points, 320-point k-mesh for the density of states): 9.7 min on 16 vCPUs (Intel Xeon).", "Together these used 24 vCPU-hours."]}}